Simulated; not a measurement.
{"material": "amorphous Al₀.₇Mg₀.₃O₀.₉₈N₀.₂₅ on GaN", "family": "amorphous insulators on GaN and silicon carbide", "design": {"channel": "GaN", "host": "Al", "guest": "Mg", "share": 0.3, "nitrogen": 0.2}, "what": "one cell of amorphous Al₀.₇Mg₀.₃O₀.₉₈N₀.₂₅", "formula": "Al40Mg17N14O56", "method": "Quenched from the melt with the learned potential PET-MAD, which also gave the vibrations, and relaxed with its cell in r²SCAN (our DFT code). The gap with vibrations is from one snapshot, so its difference from the gap at rest is noisy. A gap is at Γ. It passes over one filled level for every 20 anions, and up to as many empty ones that are spread over fewer than ten atoms. The optical permittivity is from r²SCAN in VASP.", "check_against_measurements": {"summary": "Barriers for holes were compared with 18 photoemission values from three groups, mostly of simple oxides on GaN. A change of insulator within one group's values was 0.63 eV off, against 1.03 eV for predicting no change, but among the metal oxides alone it was hardly better than predicting no change. Barriers for electrons failed the same check (1.6 eV off, no better than no change), and oxynitrides, the interface's own dipole and the other properties are unchecked.", "properties": {"barrier for holes": {"bar": "missed, with an error in a change of 0.63 eV, where 0.5 was allowed and predicting no change gives 1.03", "least_change_taken_as_resolved": "0.65 eV"}}, "failed": {"barrier for electrons": "an error in a change of 1.63 eV, against a bar of 0.50 and 1.60 for predicting no change"}}, "known_limit": "Against 12 measured cases on GaN and SiC, ten of this method's conduction edges were within about 0.8 eV, as often high as low. MgO's was about 3 eV too low, and that of an oxide of Al and Ti 1.5 eV too high. So a change in the barrier for electrons between insulators was no better than predicting none.", "caveats": ["By our own rule, a cell is partly crystallised if its cations' strongest Bragg peak is over half a perfect crystal's. Glassy ones have 0.15 to 0.4 of it, and some lie between.", "The hybrid's gaps of these glasses can miss those of real films by about 2 eV either way. Silica's is 9.9 eV against a measured 8.9 (Afanas'ev and Stesmans, 2000), and MgO's barriers on GaN are 2.3 eV for holes and 0.1 for electrons, against a measured 1.2 and 2.8 (Supardan and colleagues, 2019)."], "quench_ps": 14.1, "partly_crystallised": false, "gap_ev": {"r2scan": 3.144, "hse06": 3.997, "dielectric_dependent_pbe0": 5.385, "dielectric_dependent_pbe0_with_vibrations": 5.272}, "cations": {"Al": {"anions_around": 4.125, "median_bond_angstrom": 1.81}, "Mg": {"anions_around": 4.647, "median_bond_angstrom": 2.066}}, "largest_force_left_ev_angstrom": 0.024, "structure_from_learned_potential": {"lattice_angstrom": [[11.38, 0.0, 0.0], [0.0, 11.38, 0.0], [0.0, 0.0, 11.38]], "sites_fractional": [["Al", 0.7204, 0.8327, 0.3146], ["N", 0.7351, 0.8473, 0.7641], ["O", 0.3671, 0.022, 0.0848], ["Mg", 0.4749, 0.9664, 0.2105], ["Al", 0.7823, 0.196, 0.7188], ["Al", 0.9303, 0.4126, 0.5878], ["O", 0.5041, 0.1516, 0.2324], ["Al", 0.9586, 0.1655, 0.483], ["O", 0.2088, 0.3548, 0.6056], ["O", 0.2344, 0.4764, 0.3957], ["O", 0.8036, 0.164, 0.4164], ["O", 0.7242, 0.9531, 0.5344], ["Al", 0.8221, 0.3075, 0.3416], ["O", 0.0599, 0.5286, 0.2604], ["Al", 0.6853, 0.062, 0.4303], ["N", 0.9853, 0.8369, 0.6122], ["Al", 0.1561, 0.2761, 0.0929], ["O", 0.5529, 0.1389, 0.4695], ["N", 0.5952, 0.9602, 0.99], ["Mg", 0.9941, 0.8902, 0.3063], ["O", 0.1042, 0.4108, 0.0402], ["Al", 0.3007, 0.6906, 0.0913], ["Mg", 0.9701, 0.036, 0.9805], ["O", 0.8935, 0.3633, 0.9408], ["O", 0.782, 0.1717, 0.8767], ["N", 0.8903, 0.0053, 0.1482], ["O", 0.3864, 0.5297, 0.5918], ["O", 0.4985, 0.7869, 0.2205], ["Mg", 0.495, 0.45, 0.4754], ["Al", 0.6637, 0.4388, 0.6362], ["O", 0.334, 0.9735, 0.8413], ["O", 0.889, 0.5528, 0.0831], ["Al", 0.5016, 0.7121, 0.3615], ["Al", 0.035, 0.3769, 0.3086], ["Al", 0.1494, 0.3524, 0.7529], ["N", 0.6449, 0.1104, 0.6995], ["Al", 0.1976, 0.6249, 0.8345], ["Al", 0.9338, 0.6157, 0.2166], ["Mg", 0.1916, 0.8605, 0.8003], ["O", 0.7664, 0.7134, 0.5929], ["Al", 0.646, 0.9455, 0.6723], ["O", 0.3175, 0.5231, 0.1579], ["N", 0.7951, 0.3607, 0.6836], ["Al", 0.4281, 0.1318, 0.3736], ["Al", 0.7604, 0.287, 0.9769], ["Al", 0.5917, 0.7245, 0.1067], ["O", 0.5342, 0.3441, 0.6322], ["O", 0.8586, 0.8603, 0.9585], ["Al", 0.5996, 0.2679, 0.1991], ["O", 0.1093, 0.0875, 0.5706], ["Al", 0.0549, 0.102, 0.7234], ["O", 0.2141, 0.4687, 0.8266], ["Al", 0.966, 0.1407, 0.1996], ["O", 0.6093, 0.562, 0.7196], ["O", 0.0093, 0.407, 0.7262], ["N", 0.1365, 0.902, 0.3953], ["O", 0.9186, 0.1475, 0.6494], ["Mg", 0.3375, 0.7144, 0.6087], ["O", 0.9713, 0.7618, 0.1871], ["Al", 0.6962, 0.8499, 0.9187], ["O", 0.2442, 0.8919, 0.6364], ["Al", 0.2814, 0.3292, 0.3534], ["O", 0.0221, 0.1153, 0.3443], ["O", 0.8314, 0.5877, 0.8127], ["O", 0.9441, 0.5652, 0.5676], ["Al", 0.4533, 0.4717, 0.2196], ["Al", 0.243, 0.498, 0.5508], ["O", 0.7325, 0.792, 0.1623], ["Al", 0.2733, 0.4587, 0.9839], ["Al", 0.4274, 0.9373, 0.9752], ["O", 0.2419, 0.7157, 0.2319], ["O", 0.6948, 0.206, 0.0924], ["Mg", 0.7623, 0.5807, 0.9714], ["O", 0.8343, 0.5625, 0.3163], ["N", 0.9577, 0.3332, 0.4494], ["O", 0.3905, 0.7532, 0.4529], ["O", 0.2897, 0.3005, 0.0275], ["N", 0.6331, 0.7033, 0.9513], ["O", 0.4292, 0.3565, 0.3283], ["N", 0.2905, 0.1968, 0.4335], ["O", 0.5039, 0.3572, 0.1156], ["O", 0.8546, 0.8387, 0.3892], ["O", 0.0749, 0.7119, 0.7899], ["Mg", 0.7082, 0.0341, 0.1265], ["Al", 0.5262, 0.1852, 0.6224], ["O", 0.5752, 0.5631, 0.1374], ["Mg", 0.9252, 0.8446, 0.7934], ["Al", 0.5453, 0.4645, 0.0069], ["Al", 0.8763, 0.4393, 0.8036], ["O", 0.6536, 0.7129, 0.3803], ["O", 0.6826, 0.3516, 0.2942], ["O", 0.3686, 0.9929, 0.3411], ["Mg", 0.6685, 0.531, 0.3083], ["Mg", 0.2868, 0.8379, 0.351], ["O", 0.2104, 0.6208, 0.9893], ["O", 0.3157, 0.7133, 0.784], ["O", 0.6578, 0.9783, 0.2983], ["O", 0.1677, 0.3097, 0.2497], ["O", 0.6809, 0.4183, 0.9555], ["Mg", 0.4516, 0.4716, 0.7436], ["O", 0.4906, 0.5601, 0.3409], ["Mg", 0.193, 0.0631, 0.3633], ["Mg", 0.4123, 0.189, 0.0652], ["Al", 0.3285, 0.1411, 0.8192], ["Al", 0.2462, 0.1943, 0.5891], ["O", 0.6725, 0.4834, 0.4898], ["N", 0.3779, 0.1268, 0.6605], ["Mg", 0.6093, 0.1053, 0.8791], ["N", 0.4234, 0.5053, 0.9195], ["Al", 0.9555, 0.4146, 0.0733], ["O", 0.0402, 0.9833, 0.8251], ["Al", 0.8375, 0.8413, 0.5452], ["Al", 0.3758, 0.9654, 0.6796], ["Al", 0.1142, 0.9138, 0.5467], ["Al", 0.8718, 0.8482, 0.1095], ["N", 0.1756, 0.1968, 0.7777], ["O", 0.1743, 0.6275, 0.592], ["O", 0.0691, 0.15, 0.0787], ["O", 0.4542, 0.1784, 0.8984], ["O", 0.5024, 0.8878, 0.6644], ["Al", 0.7186, 0.6791, 0.7358], ["N", 0.9236, 0.3085, 0.2055], ["Mg", 0.4617, 0.6794, 0.8824], ["O", 0.3942, 0.7832, 0.0103], ["Al", 0.2091, 0.5698, 0.2693], ["Al", 0.0332, 0.6786, 0.633], ["Mg", 0.798, 0.6079, 0.4734]]}, "structure_after_r2scan": {"lattice_angstrom": [[11.551, -0.138, 0.004], [-0.138, 10.988, 0.331], [0.004, 0.331, 11.587]], "sites_fractional": [["Al", 0.7204, 0.84, 0.3117], ["N", 0.7337, 0.8398, 0.7605], ["O", 0.3749, 0.0236, 0.0779], ["Mg", 0.469, 0.979, 0.213], ["Al", 0.7773, 0.1938, 0.7133], ["Al", 0.9365, 0.4135, 0.5856], ["O", 0.5071, 0.1565, 0.2259], ["Al", 0.935, 0.1687, 0.4802], ["O", 0.2069, 0.345, 0.616], ["O", 0.2411, 0.4828, 0.4057], ["O", 0.7885, 0.1849, 0.4221], ["O", 0.7231, 0.9552, 0.531], ["Al", 0.8176, 0.3406, 0.3389], ["O", 0.0643, 0.5322, 0.268], ["Al", 0.6766, 0.0717, 0.4281], ["N", 0.9836, 0.839, 0.6142], ["Al", 0.1637, 0.2833, 0.1096], ["O", 0.5412, 0.1374, 0.4666], ["N", 0.5959, 0.9493, 0.9792], ["Mg", 0.9963, 0.8788, 0.3154], ["O", 0.0992, 0.4066, 0.0424], ["Al", 0.3021, 0.6819, 0.0926], ["Mg", 0.0244, 0.0518, 0.9894], ["O", 0.8945, 0.3589, 0.9386], ["O", 0.7576, 0.185, 0.8665], ["N", 0.8944, 0.0104, 0.1219], ["O", 0.3879, 0.528, 0.5988], ["O", 0.4989, 0.8018, 0.2239], ["Mg", 0.4941, 0.4509, 0.4828], ["Al", 0.6684, 0.4351, 0.6288], ["O", 0.3328, 0.9634, 0.8463], ["O", 0.8968, 0.552, 0.0846], ["Al", 0.5004, 0.7132, 0.3586], ["Al", 0.0351, 0.3733, 0.3107], ["Al", 0.146, 0.3427, 0.761], ["N", 0.6402, 0.1055, 0.6912], ["Al", 0.2001, 0.6178, 0.8304], ["Al", 0.9358, 0.6052, 0.2179], ["Mg", 0.1855, 0.8551, 0.7994], ["O", 0.7635, 0.7099, 0.5849], ["Al", 0.6433, 0.9396, 0.6672], ["O", 0.319, 0.5279, 0.1699], ["N", 0.8011, 0.3633, 0.6783], ["Al", 0.4234, 0.1521, 0.3631], ["Al", 0.7531, 0.2937, 0.9691], ["Al", 0.577, 0.7431, 0.1019], ["O", 0.5364, 0.3411, 0.6289], ["O", 0.8454, 0.806, 0.962], ["Al", 0.6069, 0.2734, 0.1862], ["O", 0.1147, 0.0826, 0.588], ["Al", 0.0486, 0.0915, 0.7281], ["O", 0.219, 0.4585, 0.8288], ["Al", 0.959, 0.1383, 0.2044], ["O", 0.6177, 0.5524, 0.7141], ["O", 0.0123, 0.4073, 0.7256], ["N", 0.1379, 0.8976, 0.4016], ["O", 0.9137, 0.1396, 0.6499], ["Mg", 0.3407, 0.7193, 0.6069], ["O", 0.9611, 0.7612, 0.1948], ["Al", 0.6917, 0.8349, 0.9118], ["O", 0.2445, 0.8892, 0.6378], ["Al", 0.2784, 0.3352, 0.3619], ["O", 0.9977, 0.101, 0.3543], ["O", 0.8395, 0.594, 0.8057], ["O", 0.9464, 0.5717, 0.5593], ["Al", 0.4561, 0.4701, 0.2189], ["Al", 0.2459, 0.4957, 0.5593], ["O", 0.7248, 0.8107, 0.1606], ["Al", 0.2906, 0.4556, 0.9731], ["Al", 0.4309, 0.9361, 0.9762], ["O", 0.2402, 0.7259, 0.2234], ["O", 0.6964, 0.2055, 0.0876], ["Mg", 0.7856, 0.6056, 0.9682], ["O", 0.8355, 0.5338, 0.3172], ["N", 0.9608, 0.3366, 0.4508], ["O", 0.3935, 0.7568, 0.4485], ["O", 0.2934, 0.3051, 0.0401], ["N", 0.6231, 0.686, 0.9559], ["O", 0.4248, 0.3427, 0.3267], ["N", 0.2848, 0.1934, 0.438], ["O", 0.5106, 0.3699, 0.1102], ["O", 0.8514, 0.8314, 0.3909], ["O", 0.0759, 0.7008, 0.7886], ["Mg", 0.7107, 0.0274, 0.1133], ["Al", 0.52, 0.1799, 0.6168], ["O", 0.5683, 0.5783, 0.1486], ["Mg", 0.9227, 0.8242, 0.8005], ["Al", 0.5631, 0.504, 0.0046], ["Al", 0.8797, 0.4394, 0.7993], ["O", 0.6529, 0.7093, 0.3729], ["O", 0.6777, 0.3594, 0.2833], ["O", 0.3559, 0.0097, 0.3276], ["Mg", 0.6614, 0.5379, 0.3065], ["Mg", 0.2863, 0.8435, 0.3473], ["O", 0.2229, 0.6158, 0.983], ["O", 0.315, 0.7156, 0.7817], ["O", 0.666, 0.9903, 0.2983], ["O", 0.1684, 0.3153, 0.2604], ["O", 0.692, 0.4366, 0.9641], ["Mg", 0.4638, 0.4652, 0.7472], ["O", 0.4843, 0.5559, 0.3442], ["Mg", 0.1864, 0.0689, 0.3548], ["Mg", 0.4212, 0.1996, 0.0589], ["Al", 0.3215, 0.1361, 0.8224], ["Al", 0.2444, 0.1866, 0.5858], ["O", 0.6736, 0.4805, 0.4831], ["N", 0.3713, 0.1275, 0.6673], ["Mg", 0.6004, 0.1059, 0.8666], ["N", 0.4339, 0.505, 0.915], ["Al", 0.954, 0.4081, 0.0704], ["O", 0.0378, 0.9661, 0.8362], ["Al", 0.8382, 0.8446, 0.5445], ["Al", 0.3734, 0.9598, 0.6878], ["Al", 0.1164, 0.9178, 0.5496], ["Al", 0.8692, 0.8467, 0.1034], ["N", 0.1627, 0.1825, 0.8057], ["O", 0.176, 0.6243, 0.5993], ["O", 0.0912, 0.1426, 0.1167], ["O", 0.4489, 0.1813, 0.8923], ["O", 0.4976, 0.8813, 0.6681], ["Al", 0.7222, 0.6731, 0.7258], ["N", 0.9234, 0.3086, 0.2101], ["Mg", 0.4558, 0.686, 0.8766], ["O", 0.4087, 0.7744, 0.0191], ["Al", 0.2118, 0.5753, 0.2763], ["Al", 0.0357, 0.6771, 0.6325], ["Mg", 0.8008, 0.6139, 0.463]]}, "run_times": ["r²SCAN and HSE06 on the channel's crystal in our DFT code (4 atoms): 11 s on 16 vCPUs (Intel Xeon).", "melt, quench and vibrations of the glass with PET-MAD, 6 runs (127 atoms): 2,707 to 2,852 s each on 4 vCPUs (AMD EPYC).", "r²SCAN relaxation of the glass in our DFT code, 6 runs (127 atoms): 159 to 229 s each on 16 vCPUs (AMD EPYC, Intel Xeon).", "levels of the glass in our DFT code, once with HSE06 and twice with dielectric-dependent PBE0, 6 runs (127 atoms): 179 to 374 s each on 16 vCPUs (AMD EPYC).", "melt and quench of the insulator on the channel with PET-MAD, 10 runs (310 atoms): 842 to 1,916 s each on 16 vCPUs (AMD EPYC, Intel Xeon).", "r²SCAN relaxation of the stack in our DFT code, 10 runs (400 atoms): 292 to 769 s each on 16 vCPUs (AMD EPYC, Intel Xeon)."]}